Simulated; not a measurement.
{"formula": "Na6HF5", "space_group": "C2/m", "property": "Bader charges", "method": {"name": "r²SCAN, with Bader's analysis of the density", "program": "our DFT code", "known_error": "In our tests on over 100 crystals, our DFT code's and VASP's mean charges of an element differed by 0.01 e in the median, and by about 0.3 e at most, in perchlorates, where our DFT code's match a calculation with all the electrons."}, "notes": ["A Bader charge is not an oxidation state: in a salt it's usually smaller, and in an alloy it also counts how the atoms share the space.", "Our own script averages the atoms' charges, and gives any maximum of the density on a bond between two like atoms of a non-metal or metalloid to those atoms.", "The remaining notes are on the crystal's structure and ground state.", "The gap in r²SCAN is typically 20 to 30% too narrow, by our tests."], "structure": {"cell": {"a": 5.659, "b": 9.801, "c": 5.659, "beta": 109.49}, "sites": [["Na", "4i", 0.2527, 0, 0.7472], ["Na", "8j", 0.2478, 0.3316, 0.7488], ["H", "2a", 0, 0, 0], ["F", "2d", 0, 0.5, 0.5], ["F", "4g", 0, 0.3334, 0], ["F", "4h", 0, 0.1669, 0.5]], "relaxed_in": "r²SCAN", "starting_structure": "a calculated one from the Alexandria database"}, "values": {"mean_charges_e": {"Na": 0.88, "H": -0.79, "F": -0.9}, "mean_basin_volumes_Å3": {"Na": 8.1, "H": 15.7, "F": 16.8}}, "ground_state": {"method": "r²SCAN", "program": "our DFT code", "energy_above_hull_meV_per_atom": 3, "magnetic_order": "none"}, "run_times": {"this_property": ["Our DFT code, r²SCAN single point with Bader charges (12 atoms, 256 k-points): 10 s on 4 vCPUs (AMD EPYC)."]}}